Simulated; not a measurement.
{"material": "amorphous SiO₂/largely crystalline HfO₂ with an oxide layer of 75% Tm and 25% In", "family": "dipole layers between amorphous silica and largely crystalline hafnia", "design": {"dopant": "Tm", "codopant": "In", "share": 25}, "added_cations_1e14_per_cm2": {"In": 1.81, "Tm": 5.44}, "method": "Learned potentials made this structure. NEP89 quenched the two films, and PET-MAD relaxed them, and then, with every mass set to 25 u, melted the middle of the stack at 5000 K, held it at 3200 K for 4.5 ps, cooled it to 1400 K in 9 ps and then to 100 K, and relaxed it. r²SCAN in our DFT code at 500 eV (PAW, Γ point, dipole correction) then relaxed it for up to 12 steps, towards 0.12 eV/Å. Atoms tagged 0 stayed where the potentials put them, and those tagged 2 moved as one body. The undoped stacks' and crystalline oxides' values were calculated beforehand in our DFT code, with the same PAW files. A threshold shift is the vacuum step of a blank, which is the same stack with a layer of HfO₂, less this stack's. The learned potential is poor for open 4f shells, so it melted Lu in place of Tm, and only the DFT relaxation tells the two apart. There Tm is trivalent, with its 4f electrons held in the core, so their levels are left out of the gap.", "check_against_measurements": "This method missed its check: for six elements, differences between mean shifts were 0.32 V off, where 0.25 was allowed and predicting no change gives 0.44. That supports a large change's direction, and not its size. The other quantities are unchecked. No measured shift was compared for In. No measured shift was compared for Tm.", "limits": "There is no silicon channel, gate metal or fixed charge, and the layer was put at the interface by hand. The potentials have no explicit long-range electrostatics. PET-MAD's energies favour large dipoles more than r²SCAN's do, so it probably exaggerates differences between layers. The slab's free faces can set its gap. The melt's height is fixed by an assumed volume for each oxide, which the added thickness mostly repeats.", "note": "This is one small glass. Its step scatters from glass to glass by 0.6 to 1.2 V, depending on the layer, so only the mean of many is a prediction. A state's shares are as our DFT code divides it among the atoms, and another division would give other shares.", "caution": "Some of these results are doubtful; see the notes after them.", "zero_of_the_shifts": "The blank only adds HfO₂ to HfO₂, which should shift nothing, yet its vacuum step lies 0.26 ± 0.05 V from that of the stack with no layer, for an unknown cause. So the zero of these shifts is unsure by about that much, and those from the blank were mostly more negative than the measured ones. This layer's mean shift is negative from the blank and positive from the stack with no layer, so the calculation doesn't show which way it moves a threshold.", "threshold_shift_of_all_cells_V": {"mean": -0.171, "standard_error": 0.075, "cells": 128, "mean_from_the_stack_with_no_layer": 0.094}, "r2SCAN": {"vacuum_step_hafnia_less_silica_eV": -1.113, "slab_gap_eV": 3.721, "highest_filled_state_shares": {"Si": 0.0, "O": 0.94, "Hf": 0.05, "In": 0.0, "Tm": 0.01}, "lowest_empty_state_shares": {"Si": 0.06, "O": 0.55, "Hf": 0.01, "In": 0.35, "Tm": 0.02}, "threshold_shift_V": -0.413, "largest_force_left_eV_per_angstrom": 0.101, "dopants": {"In": {"effective_coordination_number": 4.08, "oxygen_bond_angstrom": 2.095, "share_of_its_oxygens_on_Si": 0.86, "share_of_its_oxygens_on_Hf": 0.14}, "Tm": {"effective_coordination_number": 5.21, "oxygen_bond_angstrom": 2.244, "share_of_its_oxygens_on_Si": 0.35, "share_of_its_oxygens_on_Hf": 0.65}}, "Si_O_Si_bridges": 42, "oxygens_on_one_Si": 12, "O_O_bonds": 0}, "structure_from_the_learned_potentials": {"cell_angstrom": [10.5, 10.5, 29.0], "elements": "Si Si O O Si O Si O Si Si O O O O O O Si O O Si O O Si O O O O O Si O O O O Si O O Si Si O O Si O Si Si O O Si Si O O O O O O Si O O O O O O O Si O O Si O Si Si O O Si O O O Hf Hf O Hf Hf O Hf Hf O O O O O O Hf O O O O O O O O O Hf Hf O O O Hf Hf O O O Hf O O O O Hf O Hf O O Hf Hf O Hf Hf Hf Hf O O O O O Hf O Hf O O O O O Hf O O O Hf In O Tm O O Tm O O O In O O O O Tm Tm O Tm O Tm", "tags": "10101111000111100010000110110000000110011110001110101001110001100001000111221222111212212211122122212112111212222121112212112121112222112121112211111111111111111111", "positions_angstrom": [[9.913, 4.933, 14.297], [3.743, 7.962, 6.076], [7.588, 6.344, 12.385], [6.683, 7.696, 7.971], [9.095, 6.989, 12.2], [1.214, 7.785, 9.414], [5.306, 9.888, 12.064], [2.708, 5.609, 9.149], [7.82, 4.75, 7.129], [2.595, 2.684, 7.406], [5.491, 1.182, 6.243], [3.727, 10.268, 12.279], [4.73, 4.568, 14.842], [6.958, 3.047, 10.84], [5.664, 9.899, 10.457], [7.615, 5.301, 8.648], [2.109, 6.927, 8.386], [10.08, 1.79, 8.242], [6.099, 6.839, 10.346], [6.416, 6.373, 8.856], [4.412, 10.348, 8.205], [3.906, 3.559, 7.725], [4.159, 0.345, 6.668], [9.411, 0.681, 12.198], [5.733, 8.36, 12.504], [9.396, 4.462, 6.966], [5.11, 3.186, 12.64], [4.56, 1.657, 10.492], [6.806, 7.455, 6.36], [1.114, 6.364, 7.254], [6.284, 1.548, 8.739], [2.072, 2.208, 8.842], [2.573, 7.153, 5.224], [4.028, 4.717, 8.846], [5.128, 5.672, 8.193], [4.987, 5.87, 12.51], [10.098, 8.034, 9.518], [6.64, 1.864, 7.174], [7.368, 5.939, 6.104], [9.846, 3.553, 13.202], [2.307, 0.088, 13.018], [2.553, 5.714, 16.83], [0.003, 10.323, 11.357], [9.496, 8.738, 6.432], [3.752, 9.564, 5.776], [1.523, 3.654, 6.732], [5.365, 2.972, 11.021], [0.605, 2.057, 9.469], [4.564, 4.175, 10.271], [0.493, 5.216, 5.036], [10.119, 6.039, 13.086], [6.892, 3.44, 6.896], [9.041, 8.462, 12.783], [9.544, 8.254, 7.993], [1.056, 6.641, 5.662], [9.497, 6.928, 10.58], [9.774, 9.419, 10.258], [0.874, 0.818, 10.437], [3.296, 7.754, 7.641], [2.926, 1.389, 6.515], [8.011, 1.134, 6.776], [1.141, 9.68, 12.316], [4.451, 4.567, 13.281], [10.473, 7.84, 5.479], [5.292, 7.533, 5.744], [9.605, 1.288, 6.748], [10.063, 10.273, 6.366], [5.199, 0.566, 9.445], [0.107, 3.94, 6.028], [7.954, 8.522, 5.889], [10.096, 2.412, 5.64], [6.114, 6.872, 11.953], [9.815, 0.021, 15.245], [8.808, 5.312, 15.379], [1.888, 3.958, 22.147], [8.608, 0.457, 23.529], [6.158, 1.62, 14.818], [4.606, 7.463, 21.953], [3.361, 0.459, 23.538], [6.022, 2.209, 22.428], [2.482, 10.189, 14.538], [3.142, 0.332, 16.267], [1.476, 2.082, 18.463], [9.858, 3.961, 21.942], [2.702, 3.637, 19.108], [9.857, 0.46, 21.946], [4.657, 2.212, 23.905], [5.956, 9.204, 20.375], [4.607, 0.463, 21.95], [0.774, 5.709, 22.428], [0.576, 2.027, 20.288], [8.763, 6.166, 19.15], [8.155, 8.189, 16.574], [9.856, 7.46, 21.943], [1.887, 7.461, 22.148], [8.925, 9.196, 18.98], [9.905, 2.212, 23.902], [7.465, 9.21, 23.952], [7.464, 5.705, 23.957], [6.81, 2.483, 18.335], [6.022, 9.209, 22.43], [4.444, 9.266, 16.571], [3.2, 0.964, 18.444], [2.214, 2.21, 23.964], [10.035, 7.615, 19.8], [9.62, 0.436, 19.869], [8.072, 1.9, 14.066], [2.215, 9.21, 23.963], [0.508, 9.34, 20.393], [3.359, 7.459, 23.54], [7.136, 0.459, 22.137], [4.607, 3.967, 21.953], [1.887, 0.459, 22.15], [5.973, 7.366, 17.967], [0.774, 2.209, 22.432], [5.462, 2.22, 20.166], [6.453, 9.213, 17.089], [5.88, 5.638, 20.356], [9.906, 9.206, 23.903], [8.61, 7.456, 23.529], [9.373, 4.136, 19.649], [7.463, 2.207, 23.951], [4.666, 0.214, 19.718], [5.076, 7.443, 19.81], [0.773, 9.208, 22.431], [1.703, 5.4, 18.617], [7.137, 3.959, 22.138], [8.42, 2.133, 19.73], [3.725, 8.889, 19.243], [0.831, 7.325, 18.278], [7.133, 7.457, 22.145], [3.359, 3.959, 23.539], [9.906, 5.707, 23.9], [8.61, 3.957, 23.527], [0.726, 4.233, 14.988], [10.441, 0.754, 18.079], [4.656, 5.71, 23.914], [1.731, 9.446, 16.885], [2.214, 5.71, 23.959], [4.529, 4.174, 19.788], [5.397, 3.882, 18.105], [8.03, 4.082, 18.184], [4.658, 9.212, 23.909], [6.02, 5.707, 22.436], [1.28, 3.516, 12.176], [4.246, 1.826, 15.436], [7.787, 6.041, 17.198], [7.006, 2.216, 16.437], [6.252, 0.408, 12.889], [2.95, 7.916, 17.468], [1.695, 2.061, 16.361], [0.296, 3.898, 18.264], [0.179, 3.283, 10.463], [8.366, 2.506, 12.118], [2.808, 4.403, 13.189], [3.486, 6.126, 19.387], [6.155, 0.344, 18.318], [0.498, 5.661, 20.319], [2.826, 3.974, 15.593], [0.034, 1.934, 14.803], [1.63, 1.639, 13.155], [8.273, 10.06, 13.843], [6.667, 10.249, 15.376], [10.116, 9.375, 16.981]]}, "structure_after_r2SCAN": {"cell_angstrom": [10.5, 10.5, 29.0], "elements": "Si Si O O Si O Si O Si Si O O O O O O Si O O Si O O Si O O O O O Si O O O O Si O O Si Si O O Si O Si Si O O Si Si O O O O O O Si O O O O O O O Si O O Si O Si Si O O Si O O O Hf Hf O Hf Hf O Hf Hf O O O O O O Hf O O O O O O O O O Hf Hf O O O Hf Hf O O O Hf O O O O Hf O Hf O O Hf Hf O Hf Hf Hf Hf O O O O O Hf O Hf O O O O O Hf O O O Hf In O Tm O O Tm O O O In O O O O Tm Tm O Tm O Tm", "tags": "10101111000111100010000110110000000110011110001110101001110001100001000111221222111212212211122122212112111212222121112212112121112222112121112211111111111111111111", "positions_angstrom": [[9.758, 4.621, 14.159], [3.743, 7.962, 6.076], [7.584, 6.221, 12.346], [6.683, 7.696, 7.971], [9.113, 6.813, 12.152], [1.213, 7.798, 9.405], [5.324, 9.811, 12.014], [2.718, 5.619, 9.142], [7.82, 4.75, 7.129], [2.595, 2.684, 7.406], [5.491, 1.182, 6.243], [3.769, 10.175, 12.318], [4.67, 4.363, 14.884], [6.9, 2.947, 10.843], [5.662, 9.862, 10.415], [7.615, 5.301, 8.648], [2.109, 6.927, 8.386], [10.08, 1.79, 8.242], [6.063, 6.792, 10.357], [6.416, 6.373, 8.856], [4.412, 10.348, 8.205], [3.906, 3.559, 7.725], [4.159, 0.345, 6.668], [9.377, 0.491, 12.378], [5.83, 8.313, 12.496], [9.396, 4.462, 6.966], [5.065, 3.121, 12.626], [4.505, 1.613, 10.472], [6.806, 7.455, 6.36], [1.114, 6.364, 7.254], [6.284, 1.548, 8.739], [2.072, 2.208, 8.842], [2.573, 7.153, 5.224], [4.028, 4.717, 8.846], [5.128, 5.672, 8.193], [4.992, 5.821, 12.612], [10.091, 8.01, 9.515], [6.64, 1.864, 7.174], [7.368, 5.939, 6.104], [9.576, 3.31, 13.063], [2.283, -0.011, 12.943], [2.225, 5.31, 16.724], [-0.055, 10.295, 11.353], [9.496, 8.738, 6.432], [3.752, 9.564, 5.776], [1.523, 3.654, 6.732], [5.303, 2.934, 11.007], [0.589, 2.166, 9.464], [4.548, 4.159, 10.266], [0.493, 5.216, 5.036], [10.082, 5.774, 13.002], [6.892, 3.44, 6.896], [9.121, 8.253, 12.801], [9.544, 8.254, 7.993], [1.056, 6.641, 5.662], [9.503, 6.859, 10.534], [9.715, 9.384, 10.26], [0.648, 0.952, 10.494], [3.296, 7.754, 7.641], [2.926, 1.389, 6.515], [8.011, 1.134, 6.776], [1.194, 9.606, 12.11], [4.41, 4.482, 13.318], [10.473, 7.84, 5.479], [5.292, 7.533, 5.744], [9.605, 1.288, 6.748], [10.063, 10.273, 6.366], [5.198, 0.558, 9.433], [0.107, 3.94, 6.028], [7.954, 8.522, 5.889], [10.096, 2.412, 5.64], [6.116, 6.778, 11.964], [9.634, -0.318, 15.212], [8.689, 5.006, 15.276], [1.494, 3.574, 22.053], [8.214, 0.073, 23.435], [5.975, 1.368, 14.843], [4.212, 7.079, 21.859], [2.967, 0.075, 23.444], [5.628, 1.825, 22.334], [2.279, 9.979, 14.443], [2.878, 0.036, 16.219], [1.129, 1.738, 18.367], [9.465, 3.578, 21.849], [2.276, 3.307, 19.084], [9.464, 0.076, 21.852], [4.263, 1.829, 23.811], [5.592, 8.822, 20.286], [4.213, 0.079, 21.857], [0.381, 5.325, 22.334], [0.231, 1.636, 20.2], [8.455, 5.867, 18.962], [7.843, 7.886, 16.39], [9.462, 7.077, 21.85], [1.493, 7.077, 22.054], [8.581, 8.844, 18.866], [9.511, 1.828, 23.809], [7.071, 8.826, 23.858], [7.071, 5.321, 23.864], [6.431, 2.133, 18.341], [5.628, 8.825, 22.336], [4.176, 8.944, 16.468], [2.857, 0.627, 18.384], [1.821, 1.826, 23.87], [9.71, 7.256, 19.704], [9.279, 0.081, 19.773], [7.971, 1.62, 14.228], [1.822, 8.826, 23.869], [0.149, 8.978, 20.296], [2.966, 7.076, 23.446], [6.743, 0.075, 22.043], [4.213, 3.583, 21.859], [1.493, 0.076, 22.056], [5.66, 7.036, 17.857], [0.38, 1.825, 22.338], [5.105, 1.852, 20.121], [6.152, 8.892, 17.002], [5.497, 5.251, 20.254], [9.512, 8.822, 23.809], [8.217, 7.072, 23.436], [9.0, 3.803, 19.544], [7.07, 1.823, 23.858], [4.303, -0.166, 19.644], [4.734, 7.064, 19.704], [0.38, 8.825, 22.338], [1.332, 5.048, 18.486], [6.743, 3.576, 22.044], [8.09, 1.794, 19.638], [3.396, 8.518, 19.114], [0.514, 7.001, 18.161], [6.74, 7.073, 22.051], [2.966, 3.575, 23.445], [9.512, 5.323, 23.806], [8.216, 3.573, 23.434], [0.623, 3.897, 14.731], [10.148, 0.366, 17.998], [4.263, 5.326, 23.821], [1.499, 9.1, 16.751], [1.82, 5.326, 23.865], [4.121, 3.807, 19.701], [4.904, 3.399, 18.005], [7.55, 3.808, 18.185], [4.265, 8.828, 23.815], [5.626, 5.323, 22.342], [1.154, 3.464, 12.232], [4.036, 1.545, 15.396], [7.481, 5.727, 17.043], [6.788, 1.852, 16.483], [6.294, 0.364, 12.786], [2.692, 7.526, 17.315], [1.443, 1.746, 16.286], [-0.102, 3.542, 18.153], [0.331, 3.483, 10.363], [8.024, 2.137, 12.249], [2.783, 4.308, 13.184], [3.128, 5.78, 19.243], [5.794, -0.004, 18.256], [0.119, 5.304, 20.21], [2.711, 3.602, 15.488], [-0.177, 1.575, 14.618], [1.632, 1.532, 13.094], [8.092, 9.701, 13.886], [6.37, 9.965, 15.288], [9.886, 8.991, 16.916]]}, "notes_on_the_results": {"known_limit": "Where our DFT code holds a lanthanide's 4f shell in the core, it uses pslibrary's PAW files with an added f projector. That projector was set by agreement with VASP, so a repeat in VASP isn't wholly independent. "}, "run_times": ["melt and quench of 2 cells with the learned potential PET-MAD, 64 runs (164 atoms): 2,062 to 6,628 s each on 4 vCPUs (AMD EPYC, Intel Xeon).", "r²SCAN relaxation in our DFT code, 128 runs (164 atoms): 166 to 1,168 s each on 16 vCPUs (AMD EPYC, Intel Xeon).", "HSE06 single point in our DFT code, 4 runs (164 atoms): 522 to 1,091 s each on 16 vCPUs (AMD EPYC, Intel Xeon)."]}